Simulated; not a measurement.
{"formula": "C12H8Cl4N2", "space_group": "C2/c", "property": "relaxed structure and formation energy", "method": {"name": "r²SCAN+rVV10", "program": "dft", "known_error": "On molecular and organic crystals with hydrogen in our tests, none with a Hubbard U, it put 14 formation energies 0.1 eV per atom below their measured enthalpies, and made volumes 5% too small, on average. Its competing phases and elements may have used any of our builds. Put on one zero, their energies agreed within 0.13 meV per atom in nine of ten, but about one magnetic run in fifty ended in another state."}, "notes": ["The hull is built from a list of measured and predicted phases of these elements, in the same method. Most of those were relaxed by a learned potential and then loosely by DFT, which in a few left the potential's cell as it was.", "The formation energy leaves out zero-point energy, which matters with so much hydrogen, and in our tests those of compounds rich in N–H bonds lay 0.06 to 0.19 eV per atom below their measured enthalpies.", "The cohesive energy is relative to free atoms, and not to free molecules.", "An organic compound can lie far above the hull and still keep, since its bonds change only over high barriers.", "The groups are judged by their atoms' distances, and leave out bonds to metals.", "A label such as C1 counts that element's sites, in the structure's order.", "The formation energy is relative to graphite, H₂ molecules, N₂ molecules and Cl₂ molecules.", "Our list of phases has no other structure of this formula, so none was compared.", "In a crystal of molecules, the gap in r²SCAN+rVV10 was typically 35 to 45% narrower than by G₀W₀ in our tests."], "values": {"formation_energy_eV_per_atom": -0.101, "energy_above_hull_meV_per_atom": 255, "cohesive_energy_eV_per_atom": 4.95, "band_gap_eV": 3.02, "gap_is_direct": false, "least_direct_gap_eV": 3.12, "density_g_per_cm3": 1.8, "volume_Å3_per_atom": 11.4, "magnetic_order": "none", "covalent_groups_of_non_metals_per_formula_unit": {"C12H8Cl4N2": 1}, "dimensions_of_bonding": 0, "is_polar": false, "nearest_neighbours_Å": {"H–N": 1.01, "C–H": 1.08, "C–N": 1.37, "C–C": 1.38, "C–Cl": 1.74}, "neighbours": {"C1": "3 C (2 at 1.40 and 1 at 1.48 Å)", "C2 and C5": "1 H at 1.08 Å and 2 C at 1.38 to 1.40 Å (C–C–C 121 to 123°)", "C3 and C4": "2 C at 1.38 to 1.40 Å (122 to 123° apart) and 1 Cl at 1.74 to 1.75 Å", "C6": "1 N at 1.37 Å and 2 C at 1.40 Å", "H1 and H2": "1 C at 1.08 Å", "H3": "1 N at 1.01 Å, facing 1 Cl at 2.63 Å (N–H···Cl 146°)", "H4": "1 N at 1.02 Å, facing 1 N at 2.20 Å (N–H···N 166°)", "N": "2 H at 1.01 and 1.02 Å (112° apart) and 1 C at 1.37 Å", "Cl1 and Cl2": "1 C at 1.74 to 1.75 Å"}, "lowest_mixture_of_other_formulas": [{"formula": "NH4Cl", "space_group": "P-43m", "share_of_atoms": 0.462, "formation_energy_eV_per_atom": -0.706, "structure_is_from": "the Materials Project"}, {"formula": "C", "share_of_atoms": 0.436}, {"formula": "C2Cl6", "space_group": "Pnma", "share_of_atoms": 0.103, "formation_energy_eV_per_atom": -0.301, "structure_is_from": "the Materials Project"}], "energy_above_that_mixture_meV_per_atom": 255}, "structure": {"cell": {"a": 23.929, "b": 3.803, "c": 17.323, "beta": 131.24}, "sites": [["C", "8f", 0.0352, 0.2063, 0.2598], ["C", "8f", 0.0368, 0.3431, 0.1862], ["C", "8f", 0.1011, 0.3608, 0.2017], ["C", "8f", 0.1041, 0.0919, 0.3511], ["C", "8f", 0.1688, 0.1032, 0.3668], ["C", "8f", 0.1693, 0.2385, 0.2922], ["H", "8f", 0.0136, 0.4481, 0.3844], ["H", "8f", 0.2202, 0.0044, 0.438], ["H", "8f", 0.2192, 0.2781, 0.6198], ["H", "8f", 0.236, 0.4199, 0.2661], ["N", "8f", 0.233, 0.2382, 0.3063], ["Cl", "8f", 0.0983, 0.4528, 0.6077], ["Cl", "8f", 0.1139, 0.077, 0.9533]], "relaxed_in": "r²SCAN+rVV10", "before_relaxation": {"source": "a measured one from the Crystallography Open Database", "space_group": "C2/c", "cell": {"a": 23.949, "b": 3.877, "c": 17.235, "beta": 130.94}, "sites": [["C", "8f", 0.0351, 0.2066, 0.2595], ["C", "8f", 0.0369, 0.3444, 0.1862], ["C", "8f", 0.1011, 0.3627, 0.2019], ["C", "8f", 0.1031, 0.0906, 0.35], ["C", "8f", 0.1677, 0.1036, 0.3658], ["C", "8f", 0.1684, 0.2416, 0.2917], ["H", "8f", 0.0077, 0.4285, 0.3765], ["H", "8f", 0.2123, 0.017, 0.4281], ["H", "8f", 0.2264, 0.3405, 0.6373], ["H", "8f", 0.232, 0.3334, 0.2587], ["N", "8f", 0.2324, 0.2453, 0.3061], ["Cl", "8f", 0.0985, 0.4517, 0.6083], ["Cl", "8f", 0.112, 0.0787, 0.9511]]}}, "measured": ["Measured at 100 K: a = 23.949 Å, b = 3.877 Å, c = 17.235 Å and β = 130.94° (Ugono et al., Acta Crystallographica E, 2010; COD 2227414). The relaxed volume is 1.9% smaller. In the measured cell, the relaxed fractional coordinates put every atom but H within 0.04 Å of its measured place, and every H within 0.35 Å. A measured place of H is often rough, above all where it was found with X-rays, which hardly see H and put it too near the atom that it is bonded to."], "notes_on_the_results": {"notes": ["DFT reaches this structure both by itself and after a learned potential has taken the relaxation's first steps. No distortion of lower symmetry was looked for, except any that an order of spins or orbitals brings, so the crystal may be unstable against one.", "The strongest bonds, judged by their lengths, form separate C₁₂H₈N₂Cl₄ groups, and the shortest contact between those is H–N at 2.20 Å. Between atoms other than H it is N–N at 3.19 Å.", "No moments survive from a start with parallel spins.", "The band gap is indirect, from the zone-boundary point k = (1, 0, 0) to the zone-boundary point k = (0.5, 0.5, −0.5). The least direct gap lies at the zone-boundary point k = (1, 0, 0). Here k is in the reciprocal axes of the conventional cell."]}, "run_times": {"relaxation_and_ground_state": ["The learned potential PET-MAD, first guess at the structure, which DFT may not use (52 atoms): 30 s on 4 vCPUs (AMD EPYC).", "r²SCAN+rVV10 single point, 2 runs (52 atoms, 24 k-points, spin-polarised): 15 to 17 s each on 16 vCPUs (AMD EPYC).", "r²SCAN+rVV10 relaxation, 5 runs (52 atoms): from 10 s (24 k-points, 2 steps) to 22 s (24 k-points, 13 steps) on 16 vCPUs (AMD EPYC), summing to 79 s.", "r²SCAN+rVV10 single point with band energies, 2 runs (52 atoms, 24 k-points): 10 s (bands at 13 k-points) and 14 s (bands at 35 k-points) on 16 vCPUs (AMD EPYC).", "Together these used 38 vCPU-minutes."]}}